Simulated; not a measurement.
{"formula": "Na2NiMn2O6", "space_group": "C2/m", "property": "effective masses", "method": {"name": "r²SCAN+U without spin–orbit coupling or phonons, as the bare bands' conductivity masses, averaged over each edge's carriers at 300 K", "program": "The DFT code and BoltzTraP2 26.3.1"}, "notes": ["A carrier's mass is the harmonic mean over directions.", "The distance to the next band is the least at one k-point, among the states within 0.1 eV of the edge.", "A density-of-states mass is that of one band with both spins which would hold as many carriers.", "The moments are held in their order, which a real crystal may have lost at 300 K. Another order, even of nearly the same energy, can halve or double a heavy mass.", "Values are capped at 50 mₑ. A heavier mass is only rough, and the interpolation's noise can make it far too light.", "These masses can depend strongly on the U, and with the same U two codes differed by a quarter in one of our tests. Real carriers in such a crystal may hop as small polarons, which are left out.", "Coordinates of k are in the reciprocal axes of the conventional cell.", "The remaining notes are on the crystal's structure and ground state.", "In our tests on oxides, the gap in r²SCAN with a U missed measured ones by 0.5 eV on average, and was about as often too wide as too narrow.", "r²SCAN+U can choose the wrong magnetic order, or give one to a crystal that really has none."], "caution": "Some of these results are doubtful; see the notes after them.", "values": {"electron_mass_mₑ": 3.0, "electron_masses_by_direction_mₑ": {"at 13° from [10−1]": 2.4, "along b": 2.6, "at 6° from [101]": 5.0}, "electron_density_of_states_mass_mₑ": 3.3, "effective_density_of_conduction_states_at_300_K_per_cm3": 1.5e+20, "conduction_bottom_at": "near k = (0.25, 1, 0.32)", "distance_to_the_next_conduction_band_of_its_spin_eV": 0.23, "distance_to_the_conduction_bottom_of_the_other_spin_eV": 0.9, "hole_mass_mₑ": 7.6, "hole_masses_by_direction_mₑ": {"along b": 4.6, "along a": 6.2, "normal to the ab plane": "over 50"}, "hole_density_of_states_mass_mₑ": 6.7, "effective_density_of_valence_states_at_300_K_per_cm3": 4.3e+20, "valence_top_at": "zone-boundary point k = (0, 0, 0.5)", "distance_to_the_next_valence_band_of_its_spin_eV": 0.16, "distance_to_the_valence_top_of_the_other_spin_eV": 0.54}, "structure": {"cell": {"a": 5.001, "b": 8.756, "c": 5.623, "beta": 106.14}, "sites": [["Na", "4g", 0, 0.1607, 0], ["Ni", "2c", 0, 0, 0.5], ["Mn", "4h", 0, 0.3347, 0.5], ["O", "4i", 0.2914, 0, 0.3111], ["O", "8j", 0.2342, 0.1798, 0.689]], "relaxed_in": "r²SCAN+U (U = 2.4 eV on Ni and 1.7 eV on Mn)", "starting_structure": "a guess, made by putting other elements into another crystal's structure, and relaxing or resizing it with learned potentials"}, "ground_state": {"method": "r²SCAN+U", "program": "dft", "energy_above_hull_meV_per_atom": 0, "magnetic_order": "ferrimagnetic", "kind_of_order_is_decided_in_this_method": false}, "notes_on_the_results": {"notes": ["Holes, whose edge lies at the zone-boundary point k = (0, 0, 0.5): 4.59 mₑ along b, 6.15 along a and 82 normal to the ab plane, with a harmonic mean of 7.64. Their density-of-states mass, that of one band with both spins which would hold as many carriers as all their valleys do, is 6.68 mₑ. At the edge's own wavevector, the next band of its spin lies 0.25 eV lower. Among the states within 0.1 eV of the edge, that vertical distance falls to about 0.16 eV. The other spin's edge lies about 0.54 eV lower.", "The remaining notes are on the crystal's structure and ground state.", "The magnetic order is undecided, since the lowest states are too close to rank with confidence.", "The gap depends on the order: in r²SCAN+U and on the same k-points, another state, with opposed spins and no net moment, has a gap that is 0.09 eV wider."], "on_the_method": {"known_error": "We have no test on magnets or on bands as narrow as its holes', whose masses depend strongly on the functional and the U, and whose real carriers often hop as small polarons."}}, "run_times": {"this_property": ["r²SCAN+U single point with band energies, 6 runs (11 atoms, 360 k-points, spin-polarised): from 12 s (bands at 129 k-points) to 69 s (bands at 320 k-points) on 16 vCPUs, summing to 2.8 min.", "BoltzTraP2, band interpolation and Boltzmann transport (11 atoms, 5 bands, 560 irreducible k-points): 12 s on 4 vCPUs (Intel Xeon).", "Together these used 46 vCPU-minutes."]}}